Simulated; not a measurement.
{"formula": "BaCu2Se2", "space_group": "I4/mmm", "property": "orbital make-up of the electronic states", "method": {"name": "r²SCAN, with Löwdin's projections of the states", "program": "our DFT code", "known_error": "In our tests on 61 crystals, our DFT code and VASP agreed within 0.05 eV on a centre and 1 point on a share nine times in ten, but another choice of orbitals often changes a share by 10 to 60% of itself, and typically moves a centre by 0.1 eV, or by 0.3 for an early metal's d and 0.7 for a metal's p."}, "notes": ["Our DFT code projects the states on free atoms' orbitals, made orthogonal by Löwdin's method, and our own script averages over energy, so counts and shares are approximate.", "A shell's centre is the mean energy of the middle 80% of its filled states, over all its element's atoms, and its marks are the means around their 10% and 90% points. Its count includes its share of the bonds, so a formally empty shell has one too.", "Energies are from the valence-band top, and states are counted down to −12 eV, or −17 for Ba 5p and Se 4p. A shell may have gaps between its marks, so its centre is a mean and needn't be a level. Weight in a distant band can pull a mark far out, and the centre too.", "The shares of the highest filled and the lowest empty state are means over any states that are degenerate with them. Those within 0.3 eV can differ, since a flatter band nearby can outweigh that state.", "The rest of the states lies in shells that aren't named, such as most elements' outer s, or in no orbital, as between the atoms. Most metals' empty p shells aren't projected on, so their neighbours' counts and shares take in part of that weight.", "The empty d shell of Ba is projected on for the shares, and not for the counts.", "The d shell of Ba is wide enough to take in part of the neighbours' states, so its weight in the filled states can be too high.", "These states are calculated without spin–orbit coupling, which would split Ba 5p and Se 4p.", "The remaining notes are on the crystal's structure and ground state.", "A real form can lie above another if it is made at high pressure or temperature. DFT can also misrank two forms, as r²SCAN puts rutile above anatase, and hcp Co above bcc.", "r²SCAN puts Cu's and Ag's filled d levels too high, so such a compound's gap is typically 0.6 to 1.1 eV too narrow, and can close."], "structure": {"cell": {"a": 4.038, "c": 13.185}, "sites": [["Ba", "2a", 0, 0, 0], ["Cu", "4d", 0, 0.5, 0.25], ["Se", "4e", 0, 0, 0.3621]], "relaxed_in": "r²SCAN", "starting_structure": "a measured one from the Crystallography Open Database"}, "values": {"filled_shells": {"Ba 5p": {"electrons_per_atom": 6.0, "centre_eV": -13.86, "lower_mark_eV": -14.7, "upper_mark_eV": -13.1}, "Cu 3d": {"electrons_per_atom": 9.8, "centre_eV": -2.05, "lower_mark_eV": -3.7, "upper_mark_eV": -0.9}, "Se 4p": {"electrons_per_atom": 5.2, "centre_eV": -3.61, "lower_mark_eV": -5.5, "upper_mark_eV": -0.7}}, "shares_within_0.3_eV_of_the_valence_band_top_percent": {"Se 4p": 49, "Cu 3d": 44, "Ba 5d": 4, "the rest": 3}, "shares_within_0.3_eV_of_the_conduction_band_bottom_percent": {"Ba 5d": 86, "Cu 3d": 5, "Se 4p": 3, "the rest": 6}, "shares_of_the_highest_filled_state_percent": {"Se 4p": 62, "Cu 3d": 32, "the rest": 6}, "shares_of_the_lowest_empty_state_percent": {"Ba 5d": 96, "the rest": 4}}, "ground_state": {"method": "r²SCAN", "program": "our DFT code", "energy_above_hull_meV_per_atom": 28, "magnetic_order": "none"}, "notes_on_the_results": {"notes": ["The highest energy at which Ba 5p holds most of the states is −13.58 eV, with no empty range between that and the next filled states.", "The remaining notes are on the crystal's structure and ground state.", "Another structure of this formula, a measured one (COD 1521194) in space group Pnma, lies 27 meV per atom below the crystal."]}, "run_times": {"this_property": ["Our DFT code, r²SCAN single point with density of states, 2 runs (5 atoms, 8×8×8 k-mesh, 14×14×14 k-mesh for the density of states): 16 s each on 4 vCPUs (AMD EPYC).", "Of these, the runs added for the analysis of the shells (methods run: r²SCAN) used 64 vCPU-seconds.", "Of these, the runs added for the analysis of the band edges (methods run: r²SCAN) used 64 vCPU-seconds.", "A calculation may also rest on runs that weren't added for it."]}}